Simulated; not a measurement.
{"formula": "InAlP2", "space_group": "P-4m2", "property": "a dopant's or impurity's charge states, levels and formation energy", "of": {"defect": "interstitial Pd"}, "series": ["Guests between the atoms in InAlP2 (P-4m2)", "Pd between the atoms in different crystals"], "results": {"r²SCAN": {"method": {"name": "r²SCAN supercell at one k-point, searched from several starting structures in PBEsol, corrected for its size, and set against HSE06's band edges, with the energies of the states that are stable or nearly so from a larger supercell of 96 atoms", "program": "VASP 6.6.1 for the supercells and the alignment of the band edges, and our DFT code for the host's permittivities, gap in HSE06 and competing phases, with our own scripts for the search, the relaxations and the size correction", "known_error": "As it's run here, against 10 measured levels of interstitials (all in Si or Ge), this method was 0.08 eV off on average, or 7% of the gap (18% at worst), where guessing mid-gap is 27% off. Any that it didn't find in the gap (2) count as at its edge. That passed our mark. As it's run here, against 33 measured levels of 4d and 5d metals on a site (21 in Si or Ge), this method was 0.18 eV off on average, or 14% of the gap (35% at worst), and mostly too high, where guessing mid-gap is 26% off. Any that it didn't find in the gap (5) count as at its edge. That passed our mark. The tests of the method as it's run here weren't blind: the calculation, and our rules for which values count, were refined after results on those cases had been seen, though nothing was fitted to them. Formation energies were checked only for 8 interstitial 3d metals in Si, and were 0.43 eV (16%) from measured ones on average, and mostly too low.", "formation_energies": "They are VASP's, all lowered by 0.03 eV, which is our DFT code's difference from it on single points at a charge of 0, each with its own elements. That is because VASP's PAW files here are lighter."}, "values": {"host_band_gap_in_HSE06_eV": 2.27, "stable_charges": [1, 0], "further_charges_may_be_stable": true, "transition_levels": [{"charges": "+1/0", "above_valence_band_eV": 0.22, "below_conduction_band_eV": 2.05}], "formation_energy_with_fermi_level_at_valence_band_top_eV": {"+3": 2.02, "+2": 1.47, "+1": 1.29, "0": 1.51}, "formation_energy_with_fermi_level_in_mid_gap_eV": 1.51, "growth_for_these_energies": {"favours_the_defect": "most", "chemical_potentials_from_elements_at_0_K_eV": {"Pd": -0.79}, "in_equilibrium_with": ["the phases into which the crystal would decompose, in its place", "solid InP from the Materials Project", "solid PdP₂ from the Materials Project", "solid Pd₂In₃ from the Materials Project"]}, "unpaired_electrons": {"+1": 1, "0": 0}, "capture_of_a_carrier": {"charge_before": 1, "captures": "electron", "zero_phonon_line_eV": 2.05, "relaxation_energy_eV": 0.33, "mean_phonon_energy_meV": null, "huang_rhys_factor": null, "classical_barrier_to_nonradiative_capture_eV": null, "emission_peak_if_radiative_eV": 1.72, "emission_width_at_300_K_eV": null}}, "bader_charges": {"method": "Bader's partition of r²SCAN's density in our DFT code, on VASP's structures and spins, in units of e. They are usually much smaller than formal charges.", "by_the_cell's_charge": {"+1": {"guest": -0.28, "nearest_neighbours": [{"element": "In", "count": 1, "mean_charge": 0.97, "in_the_perfect_crystal": 0.97}, {"element": "Al", "count": 2, "mean_charge": 2.21, "in_the_perfect_crystal": 2.2}, {"element": "P", "count": 4, "mean_charge": -1.47, "in_the_perfect_crystal": -1.59}]}, "0": {"guest": -0.31, "nearest_neighbours": [{"element": "In", "count": 4, "mean_charge": 0.97, "in_the_perfect_crystal": 0.97}, {"element": "Al", "count": 2, "mean_charge": 2.22, "in_the_perfect_crystal": 2.2}, {"element": "P", "count": 4, "mean_charge": -1.54, "in_the_perfect_crystal": -1.58}]}}}, "second_code": {"method": "Our DFT code repeated the stable states in r²SCAN as single points on VASP's structures and spins, with its own PAW files and its own energies of the elements. It then searched each for a lower electronic state, with the spin free and the atoms held. The structures, the band edges, any change in a larger supercell and any hydrogen-like estimate are taken from the first calculation, so those aren't checked.", "levels_above_valence_band": {"(+1/0)": {"VASP_eV": 0.22, "dft_eV": 0.2, "difference_as_percent_of_the_gap": -0.5}}, "formation_energy_from_the_elements_in_mid_gap": {"VASP_eV": 0.76, "dft_eV": 0.72, "difference_as_percent": -4.4}, "search_by_charge": {"+1": "It found no state more than 0.05 eV lower.", "0": "It found no state more than 0.05 eV lower."}}, "g0w0": {"method": "Our DFT code ran G₀W₀ from r²SCAN, without spin–orbit coupling, on the host's own cell, with a k-mesh of 4×4×3, and on the defect's closed shells, with the supercell's 48 sites and one k-point. A closed shell's quasiparticle gives the level with the atoms held, and our own code corrects that for the cell's size, taking its charge as a point. VASP's energy of the relaxation that follows is added where an electron leaves, and subtracted where one arrives. A level that takes several electrons at once is the mean of its steps. These levels weren't converged in the cell's size or checked against measurements, and a d or f level can depend strongly on the functional from which G₀W₀ starts.", "host's_gap_eV": 2.49, "levels": {"(+1/0)": {"r²SCAN's_level_as_percent_of_HSE06's_gap": 10, "G₀W₀'s_level_above_its_valence_band_eV": 0.2, "as_percent_of_its_gap": 8, "steps": [{"from_charge": 0, "to_charge": 1, "G₀W₀'s_level_with_the_atoms_held_eV": -0.04, "r²SCAN's_relaxation_energy_eV": 0.22, "change_in_a_larger_supercell_eV": 0.01}]}}}}, "HSE06": {"method": {"name": "HSE06 supercell at one k-point, with the atoms relaxed from where r²SCAN left them after a search in PBEsol, and corrected for its size, with r²SCAN's changes of energy in a larger supercell of 96 atoms", "program": "Our DFT code, after the semilocal runs in VASP 6.6.1, with our own scripts for the search, the relaxations and the size correction", "known_error": "As it's run here, against 9 measured levels of interstitials (all in Si or Ge), this method was 0.13 eV off on average, or 12% of the gap (28% at worst), where guessing mid-gap is 26% off. Any that it didn't find in the gap (2) count as at its edge. That missed our pass mark, since it lacked over a fifth of the levels. It gave no value for 1 more. As it's run here, against 33 measured levels of 4d and 5d metals on a site (21 in Si or Ge), this method was 0.12 eV off on average, or 10% of the gap (32% at worst), and mostly too high, where guessing mid-gap is 26% off. Any that it didn't find in the gap (6) count as at its edge. That passed our mark. The tests of the method as it's run here weren't blind: the calculation, and our rules for which values count, were refined after results on those cases had been seen, though nothing was fitted to them."}, "values": {"host_band_gap_eV": 2.27, "stable_charges": [1, 0], "further_charges_may_be_stable": true, "transition_levels": [{"charges": "+1/0", "above_valence_band_eV": 0.1, "below_conduction_band_eV": 2.16}]}}, "DD-RSH-CAM": {"method": {"name": "DD-RSH-CAM supercell at one k-point, with the atoms relaxed from where r²SCAN left them after a search in PBEsol, and corrected for its size, with r²SCAN's changes of energy in a larger supercell of 96 atoms", "program": "Our DFT code, after the semilocal runs in VASP 6.6.1, with our own scripts for the search, the relaxations and the size correction", "known_error": "As it's run here, against 9 measured levels of interstitials (all in Si or Ge), this method was 0.23 eV off on average, or 20% of the gap (54% at worst), and mostly too high, where guessing mid-gap is 26% off. Any that it didn't find in the gap (2) count as at its edge. That missed our pass mark, since it lacked over a fifth of the levels. It gave no value for 1 more. As it's run here, against 31 measured levels of 4d and 5d metals on a site (21 in Si or Ge), this method was 0.17 eV off on average, or 13% of the gap (32% at worst), and mostly too high, where guessing mid-gap is 25% off. Any that it didn't find in the gap (6) count as at its edge. That passed our mark. It gave no value for 2 more. The tests of the method as it's run here weren't blind: the calculation, and our rules for which values count, were refined after results on those cases had been seen, though nothing was fitted to them."}, "values": {"host_band_gap_eV": 2.38, "stable_charges": [1, 0], "further_charges_may_be_stable": true, "transition_levels": [{"charges": "+1/0", "above_valence_band_eV": 0.15, "below_conduction_band_eV": 2.23}]}}}, "agreement": "The functionals r²SCAN, HSE06 and DD-RSH-CAM agree that this defect can turn positive (a donor level), and that it is stable at a charge of +1 and 0. A level counts here however deep it is, and needn't dope the crystal. Further charges may be stable in each. The one level that can be compared is (+1/0): r²SCAN, HSE06 and DD-RSH-CAM put it 10%, 4% and 6% of the way up their gaps, and differ by 6% of the gap. These results aren't independent: the hybrids start from r²SCAN's structures and spins, or from each other's, and try no other charge, and r²SCAN takes HSE06's band edges.", "formation_energy_from_the_elements_in_mid_gap": {"about": "The guest comes from its element at 0 K, and any atom that it replaces returns to its own, so no compound limits their chemical potentials. The Fermi level is in the middle of HSE06's gap, and each method has its own lowest charge there. The elements have r²SCAN's structures and magnetic orders in each method, but for weak moments and moves worth under 0.05 eV, and any change that r²SCAN found in a larger supercell is added in each. Unless it's noted otherwise, the r²SCAN and rev-vdW-DF2 values are VASP's, shifted by our DFT code's difference from it on single points in r²SCAN. The HSE06 value comes from the same code and supercells as its levels, with no dispersion forces. The rev-vdW-DF2 value comes from single points in VASP on r²SCAN's structures and spins, at each charge within 0.5 eV of the lowest in r²SCAN. HSE06's and rev-vdW-DF2's formation energies haven't been checked against measurements. HSE06's value rests on elemental Pd, and a hybrid is poorly suited to a metal with partly filled d bands.", "r²SCAN": {"program": "VASP, shifted towards our DFT code", "charge": 0, "energy_eV": 0.72}, "HSE06": {"program": "our DFT code", "charge": 0, "energy_eV": 0.33, "by_charge_with_fermi_level_at_valence_band_top_eV": {"+1": 0.22, "0": 0.33}}, "rev-vdW-DF2": {"program": "VASP, shifted towards our DFT code", "charge": 0, "energy_eV": 0.69}, "agreement": {"on_the_sign": "they agree", "spread_eV": 0.39, "spread_as_percent_of_the_mean_size": 67}}, "explaining_quantities": {"about": "These are for the first supercell, and the charges that came out stable, except those whose energy is only an estimate. Each functional relaxes from the last one's structure, and stops once it's predicted to gain under 8 meV more (16 in r²SCAN, after its first step), so distances may be a few hundredths of an Å off its own minimum, or still the last one's. One k-point can split bonds that should be equal, by as much as 6% for a soft centre in a narrow gap, and so a splitting of that size doesn't show a real distortion. A guest's move off its site may be false too. Orbitals are Kohn–Sham ones at the supercell's one k-point, which misses the band edges, and count from that functional's own valence-band top with no correction for the cell's charge, so they aren't transition levels. The nearest atoms needn't all be bonded.", "host_band_edges_on_r²SCAN's_structure_with_the_mean_potentials_aligned": {"r²SCAN": {"valence_band_top_eV": 0.0, "conduction_band_bottom_eV": 1.92}, "HSE06": {"valence_band_top_eV": -0.27, "conduction_band_bottom_eV": 2.0}}, "host_static_permittivity_in_r²SCAN_principal_values": [10.9, 10.9, 11.0], "r²SCAN": {"moments_and_shares": "within VASP's atomic spheres", "by_charge": {"+1": {"no_atom_moved_in_this_functional": true, "nearest_atoms_Å": {"P": [2.36, 2.37, 2.55, 2.74], "In": [2.65], "Al": [2.74, 2.77]}, "largest_move_of_a_host_atom_Å": 0.17, "the_cell's_moment_μB": 1, "moment_on_the_guest_μB": 0.22, "highest_filled_orbital": {"eV": -0.15, "percent_on_the_guest": 29}, "lowest_empty_orbital": {"eV": 0.26, "percent_on_the_guest": 36}}, "0": {"no_atom_moved_in_this_functional": true, "nearest_atoms_Å": {"P": [2.54, 2.55, 2.63, 2.64], "Al": [2.72, 2.94], "In": [2.85, 2.87, 2.89, 2.9]}, "largest_move_of_a_host_atom_Å": 0.08, "the_cell's_moment_μB": 0, "highest_filled_orbital": {"eV": -0.05, "percent_on_the_guest": 31}, "lowest_empty_orbital": {"eV": 2.21, "percent_on_the_guest": 12}}}}, "HSE06": {"moments_and_shares": "Hirshfeld's and Voronoi's, in our DFT code", "by_charge": {"+1": {"nearest_atoms_Å": {"P": [2.35, 2.36, 2.55, 2.75], "In": [2.67], "Al": [2.75, 2.78]}, "largest_move_of_a_host_atom_Å": 0.19, "the_cell's_moment_μB": 1, "moment_on_the_guest_μB": 0.25, "highest_filled_orbital": {"eV": -0.2, "percent_on_the_guest": 14}, "lowest_empty_orbital": {"eV": 0.67, "percent_on_the_guest": 22}}, "0": {"nearest_atoms_Å": {"P": [2.54, 2.56, 2.64, 2.65], "Al": [2.73, 2.95], "In": [2.86, 2.87, 2.89, 2.89]}, "largest_move_of_a_host_atom_Å": 0.08, "the_cell's_moment_μB": 0, "highest_filled_orbital": {"eV": -0.12, "percent_on_the_guest": 14}, "lowest_empty_orbital": {"eV": 2.61, "percent_on_the_guest": 3}}}}, "DD-RSH-CAM": {"moments_and_shares": "Hirshfeld's and Voronoi's, in our DFT code", "by_charge": {"+1": {"nearest_atoms_Å": {"P": [2.35, 2.36, 2.55, 2.75], "In": [2.67], "Al": [2.75, 2.78]}, "largest_move_of_a_host_atom_Å": 0.19, "the_cell's_moment_μB": 1, "moment_on_the_guest_μB": 0.27, "highest_filled_orbital": {"eV": -0.25, "percent_on_the_guest": 11}, "lowest_empty_orbital": {"eV": 0.89, "percent_on_the_guest": 23}}, "0": {"nearest_atoms_Å": {"P": [2.55, 2.56, 2.64, 2.66], "Al": [2.73, 2.95], "In": [2.86, 2.87, 2.89, 2.89]}, "largest_move_of_a_host_atom_Å": 0.08, "the_cell's_moment_μB": 0, "highest_filled_orbital": {"eV": -0.16, "percent_on_the_guest": 11}, "lowest_empty_orbital": {"eV": 2.73, "percent_on_the_guest": 3}}}}}, "structure": {"host": {"relaxed_in": "r²SCAN", "relaxed_by": "our DFT code", "cell": {"a": 4.016, "c": 5.694}, "sites": [["In", "1a", 0, 0, 0], ["Al", "1c", 0.5, 0.5, 0.5], ["P", "2g", 0, 0.5, 0.2724]], "starting_structure": "a calculated one, made by putting other elements into a structure from the Materials Project or the Crystallography Open Database and relaxing it with the learned potential PET-OMat"}, "defect_in_r²SCAN": {"supercell_vectors_Å": [[-4.016, -8.033, -5.694], [4.016, -8.033, 5.694], [-8.033, 4.016, 5.694]], "the_16_nearest_atoms_from_the_guest_by_charge_Å": {"+1": [["P", -0.2, -2.16, -0.92], ["P", -0.19, 2.17, -0.93], ["P", 1.87, 0.02, 1.73], ["In", -0.18, 0.02, -2.64], ["P", -2.15, 0.01, 1.69], ["Al", 1.85, -2.0, 0.36], ["Al", 1.85, 2.03, 0.35], ["Al", -2.2, -2.03, 0.39], ["Al", -2.19, 2.04, 0.39], ["In", -0.15, 0.01, 3.29], ["P", 3.86, -1.99, -0.91], ["P", 3.86, 2.02, -0.92], ["P", 1.89, 0.0, -4.05], ["In", 3.85, 0.01, -2.45], ["P", -2.23, 0.01, -4.07], ["P", 1.8, -4.0, 1.65]], "0": [["P", -2.06, 0.01, 1.49], ["P", 2.07, 0.03, 1.49], ["P", 0.0, -2.02, -1.69], ["P", 0.0, 2.04, -1.68], ["Al", 0.01, 0.01, 2.72], ["In", 2.03, -2.01, -0.09], ["In", -2.03, -2.02, -0.1], ["In", -2.04, 2.04, -0.1], ["In", 2.04, 2.05, -0.1], ["Al", 0.0, 0.02, -2.94], ["P", 0.0, -1.99, 4.02], ["P", 0.0, 2.02, 4.02], ["P", -2.01, 0.02, -4.24], ["P", 2.0, 0.02, -4.25], ["P", -2.0, -4.02, 1.44], ["P", 2.01, -4.0, 1.46]]}}}, "notes": {"on all the methods": ["Charges from +4 to 0 were calculated, in a supercell of 48 atoms whose images lie 10.6 Å apart. There, at one mean-value k-point, away from Γ, VASP relaxed 112 defect structures with PBEsol, and then, with r²SCAN, the best at each charge that the defect held. A relaxation stops, often at its first step in the second functional, once it is predicted to gain under 4 meV more in the first or 8 meV in the second (16 after its first step), and that gain is counted. One that runs out of steps may have up to 50 meV left. The size correction (after Kumagai and Oba) uses a static permittivity of 10.9 to 11.0 by axis. Of the structures in PBEsol, 72 began from random places, at charges of +2, +1 and 0. An earlier best structure at each such charge was also relaxed further in PBEsol, towards a tolerance of 0.2 meV. Where PBEsol left other forms near the best there, the lowest few were relaxed in r²SCAN too. Last, eight in PBEsol began from the best structure of a nearby charge. That stage found no clearly lower state that is counted. Since the first supercell's size can decide between close structures, two more of them, at a charge of +1, were relaxed in r²SCAN in a larger one too. No clearly lower state came of that.", "Only its likeliest places and some random ones were calculated, so a lower one may have been missed.", "A guest that takes a host atom's site, and leaves that atom between the others, can count as this defect too, but the search often misses such forms. The values aren't compared with those of the two as separate defects, which may cost less.", "Only the nearest neighbours are listed, so longer bonds may be left out.", "Every value leaves out spin–orbit coupling, which in r²SCAN narrows the host's gap by 0.05 eV (3%).", "The host was relaxed with its symmetry kept. On a coarser k-mesh that both codes took, VASP's gap with the supercell's PAW files differs from our DFT code's in HSE06 by +0.003 eV (+0.1%), and in DD-RSH-CAM by +0.011 eV (+0.5%).", "DD-RSH-CAM's share of exact exchange comes from the electronic permittivity in r²SCAN, and wasn't made self-consistent. Fitted to the screening in the random-phase approximation on r²SCAN's bands, its inverse range is 1.22 Å⁻¹.", "The search can still miss a lower structure. In 91 settled defects of a random sample, twelve further random starting structures at each charge that they held lowered the least energy at some Fermi level by over 0.1 eV in 11, in r²SCAN's first supercell. The median of those falls was 0.4 eV (17% of the gap), and the largest 1.9 eV. Counting unstable charges too, 27 of 424 states fell by over 0.1 eV. This record's search had one more round than was tested there, and how often that still misses a structure wasn't measured.", "To scale any error here, 0.1 eV is 4.4% of this crystal's gap in HSE06. The tests and other runs of ours that the methods' notes cite mostly used earlier builds of the programs."], "on r²SCAN": ["Aligned by the mean electrostatic potential, HSE06's valence-band top lies 0.27 eV below r²SCAN's, and its conduction-band bottom 0.08 eV above r²SCAN's, whose gap is 1.92 eV with the supercell's settings. Unless it is said below, a deep level stays put while those edges move, so its depth changes by that edge's shift.", "With r²SCAN, VASP also relaxed the states that are stable or nearly so in a larger supercell, of 96 atoms whose images lie 13.9 Å apart, and corrected them likewise. That changed their energies by −0.03 eV at +1 and −0.02 eV at 0. One more state was run in that cell, but at a charge of +2, a carrier that was held in the first cell didn't stay localised there by our test, which can be too strict, so its energy is less sure. The results include those changes, while the structures and the relaxation that follows a capture are the first cell's. Any other charge takes the change of the nearest one that was repeated. Counting from the valence-band top, the first cell alone gave (+1/0) at 0.20 eV.", "At a charge of +1, with one unpaired electron and 49% of the atoms' spin on one Pd and one P, it has 4 P at 2.36 to 2.74 Å, 1 In at 2.65 Å and 2 Al at 2.76 Å. At a charge of 0, it has 4 P at 2.54 to 2.64 Å, 2 Al at 2.72 to 2.94 Å and 4 In at 2.85 to 2.90 Å.", "These energies put the crystal 14 meV per atom above its competing phases of other formulas, which is within the functional's error, so it is taken as level with them, which narrows the chemical potentials' range or fixes them. From its element at 0 K, whatever else that would form, it costs 0.79 eV less.", "At a charge of +1 the defect can capture an electron from the conduction-band bottom, which frees 2.05 eV. The atoms then rearrange, by 36.6 amu^½ Å in mass-weighted distance, and give 0.33 eV to phonons, so the emission peaks at 1.72 eV. Of that relaxation, 0.05 eV is the correction for the cell's size, mostly for the ions' polarisation beyond it. The motion and its forces are only those within the cell. An atom moves by 1.5 Å or more, even to the nearest copy of the final structure. Any error in HSE06's gap passes into these energies. So this capture's relaxation probably includes a step from one well to another, which one pair of parabolas doesn't describe, and no phonon energy, Huang–Rhys factor, barrier or width is given. This isn't the light of a transition within Pd's own d or f shells, which wasn't calculated. In our tests of an earlier version of this method in GaN, emission peaks were 0.15 to 0.9 eV too low, or 4 to 26% of its gap.", "Where Pd has a partly filled d or f shell, its levels are less sure, since r²SCAN misplaces such a shell. No run was made at a negative charge, since the search stops where PBEsol shows no level of the defect's own for more electrons, so such a state isn't ruled out.", "These numbers aren't settled, and are only for information. With the Fermi level at the valence-band top, the formation energy came out at 2.87 eV at a charge of +4.", "At a charge of +3 and +2, where it isn't stable, the last carriers may be the band's own, which only so small a cell holds near the defect. The size correction reaches 1.8 eV in the first supercell, so the energy at a charge of +3 is less sure. The level (+1/0) lies inside r²SCAN's own valence band, and would leave the gap if it moved with that edge to HSE06's.", "The chemical potentials rest on energies at 0 K in r²SCAN, by our DFT code, of the elements, the host and any competing phases, each relaxed within its symmetry and searched for lower magnetic states in small cells. Those phases were picked from lists of known and predicted crystals by earlier calculations and learned potentials' estimates, so one may have been missed. Unmeasured cells that seem to be only the host with a little of the guest weren't counted."], "on HSE06": ["Our DFT code then relaxed the perfect cell and six of the defect's structures in HSE06, on the same lattice. The perfect cell's atoms hardly moved. The valence-band top and the gap of 2.27 eV are HSE06's by our DFT code for the crystal's own cell, whose atoms were relaxed likewise, but on a k-mesh and with its symmetry kept. That hardly changed the gap.", "At each structure's end our DFT code searched for a lower electronic state, with the net spin free. The atoms were held in that search, so it can miss a state that is lower only once they have moved. For the states that count it found none more than 0.03 eV lower.", "With r²SCAN, VASP also relaxed the states that are stable or nearly so in a larger supercell, of 96 atoms whose images lie 13.9 Å apart, and corrected them likewise. That changed their energies by −0.03 eV at +1 and −0.02 eV at 0. One more state was run in that cell, but at a charge of +2, a carrier that was held in the first cell didn't stay localised there by our test, which can be too strict, so its energy is less sure. HSE06 wasn't run in that cell, and its energies at those charges are given the same changes. Any other charge takes the change of the nearest one that was repeated.", "As the Fermi level rises through the gap, the defect's charge goes from +1 to 0. (+1/0) lies 0.10 eV above the valence-band top and 2.16 eV below the conduction-band bottom. No negative state was found to be stable in the gap.", "Counting from the valence-band top, the study from r²SCAN's energies, in the same gap, has (+1/0) at 0.22 eV.", "At a charge of +1, with one unpaired electron and 58% of the atoms' spin on one Pd and two P, it has 4 P at 2.35 to 2.75 Å, 1 In at 2.67 Å and 2 Al at 2.77 Å. At a charge of 0, it has 4 P at 2.54 to 2.65 Å, 2 Al at 2.73 to 2.95 Å and 4 In at 2.86 to 2.89 Å.", "The defect's own relaxation in HSE06 gained 0.01 eV at +4, 0.01 eV at +3, 0.01 eV at +2, 0.01 eV at +1 and 0.00 eV at 0.", "Where Pd has a partly filled d or f shell, its levels are less sure, since its starting structures and spins come from semilocal functionals, and a hybrid too can misplace such a shell. No run was made at a negative charge, since the search stops where PBEsol shows no level of the defect's own for more electrons, so such a state isn't ruled out.", "The level (+1/0) lies so near the valence-band top that the charge +1 may not be stable."], "on DD-RSH-CAM": ["Our DFT code then relaxed the perfect cell and six of the defect's structures in DD-RSH-CAM, on the same lattice. The perfect cell's atoms moved by up to 0.01 Å, which gained 0.00 eV, and the defect's structures were given the same moves beforehand. The valence-band top and the gap of 2.38 eV are DD-RSH-CAM's by our DFT code for the crystal's own cell, whose atoms were relaxed likewise, but on a k-mesh and with its symmetry kept. That hardly changed the gap. DD-RSH-CAM's share of exact exchange falls from 100% at short range to 12% at long range, which is the inverse of the crystal's electronic permittivity, and is half way between at 0.4 Å.", "At each structure's end our DFT code searched for a lower electronic state, with the net spin free. The atoms were held in that search, so it can miss a state that is lower only once they have moved. For the states that count it found none more than 0.03 eV lower.", "With r²SCAN, VASP also relaxed the states that are stable or nearly so in a larger supercell, of 96 atoms whose images lie 13.9 Å apart, and corrected them likewise. That changed their energies by −0.03 eV at +1 and −0.02 eV at 0. One more state was run in that cell, but at a charge of +2, a carrier that was held in the first cell didn't stay localised there by our test, which can be too strict, so its energy is less sure. DD-RSH-CAM wasn't run in that cell, and its energies at those charges are given the same changes. Any other charge takes the change of the nearest one that was repeated.", "As the Fermi level rises through the gap, the defect's charge goes from +1 to 0. (+1/0) lies 0.15 eV above the valence-band top and 2.23 eV below the conduction-band bottom. No negative state was found to be stable in the gap.", "Counting from the valence-band top, the study from r²SCAN's energies, in HSE06's gap of 2.3 eV, has (+1/0) at 0.22 eV. That puts (+1/0) 2.05 eV below HSE06's conduction-band bottom.", "At a charge of +1, with one unpaired electron and 59% of the atoms' spin on one Pd and two P, it has 4 P at 2.35 to 2.75 Å, 1 In at 2.67 Å and 2 Al at 2.77 Å. At a charge of 0, it has 4 P at 2.55 to 2.66 Å, 2 Al at 2.73 to 2.95 Å and 4 In at 2.86 to 2.89 Å.", "The defect's own relaxation in DD-RSH-CAM gained 0.01 eV at +4, 0.01 eV at +3, 0.01 eV at +2, 0.01 eV at +1 and 0.00 eV at 0.", "Where Pd has a partly filled d or f shell, its levels are less sure, since its starting structures and spins come from semilocal functionals, and a hybrid too can misplace such a shell. No run was made at a negative charge, since the search stops where PBEsol shows no level of the defect's own for more electrons, so such a state isn't ruled out."]}, "run_times": ["HSE06 single point, with a search for lower states, in our DFT code (48 atoms): 249 s on 8 vCPUs (Intel Xeon).", "HSE06 relaxation, with a search for lower states, in our DFT code, 7 runs (48 to 49 atoms): 144 to 1,111 s each on 8 vCPUs (AMD EPYC, Intel Xeon).", "HSE06 band edges of the host in our DFT code, 2 runs (4 atoms): 5 to 6 s each on 16 vCPUs (AMD EPYC).", "HSE06 relaxation of the host's own cell in our DFT code (4 atoms): 10 s on 8 vCPUs (Intel Xeon).", "DD-RSH-CAM single point, with a search for lower states, in our DFT code (48 atoms): 265 s on 8 vCPUs (Intel Xeon).", "DD-RSH-CAM relaxation, with a search for lower states, in our DFT code, 7 runs (48 to 49 atoms): 183 to 1,578 s each on 8 vCPUs (AMD EPYC, Intel Xeon).", "DD-RSH-CAM band edges of the host in our DFT code, 2 runs (4 atoms): 6 to 7 s each on 16 vCPUs (AMD EPYC).", "DD-RSH-CAM relaxation of the host's own cell in our DFT code (4 atoms): 28 s on 8 vCPUs (Intel Xeon).", "HSE06 single point of a reference in our DFT code (1 atoms): 12 s on 8 vCPUs (AMD EPYC).", "r²SCAN single point, with a search for lower states, in our DFT code, 3 runs (48 to 49 atoms): 44 to 136 s each on 8 vCPUs (Intel Xeon).", "r²SCAN single point of a reference in our DFT code (1 atoms): 3 s on 8 vCPUs (AMD EPYC).", "G₀W₀ of the host in our DFT code (4 atoms): 6 s on 16 vCPUs (AMD EPYC).", "G₀W₀ of a doped supercell in our DFT code (49 atoms): 60 s on 16 vCPUs (AMD EPYC)."]}